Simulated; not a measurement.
{"formula": "La4SiBiSe2", "space_group": "P2/m", "property": "Bader charges", "method": {"name": "r²SCAN+rVV10, with Bader's analysis of the density", "program": "our DFT code", "known_error": "In our tests on over 100 crystals, our DFT code's and VASP's mean charges of an element differed by 0.01 e in the median, and by about 0.3 e at most, in perchlorates, where our DFT code's match a calculation with all the electrons."}, "notes": ["A Bader charge is not an oxidation state: in a salt it's usually smaller, and in an alloy it also counts how the atoms share the space.", "Our own script averages the atoms' charges, and gives any maximum of the density on a bond between two like atoms of a non-metal or metalloid to those atoms.", "Electrons between the atoms, as in an electride, count as an atom's unless the density has a maximum there.", "The values leave out spin–orbit coupling."], "structure": {"cell": {"a": 7.617, "b": 4.445, "c": 7.756, "beta": 109.52}, "sites": [["La", "2m", 0.2533, 0, 0.7646], ["La", "2n", 0.2455, 0.5, 0.2371], ["Si", "1a", 0, 0, 0], ["Bi", "1f", 0, 0.5, 0.5], ["Se", "1e", 0.5, 0.5, 0], ["Se", "1g", 0.5, 0, 0.5]], "relaxed_in": "r²SCAN+rVV10", "starting_structure": "a calculated one from the Alexandria database"}, "values": {"mean_charges_e": {"La": 1.58, "Si": -1.91, "Bi": -1.56, "Se": -1.42}, "mean_basin_volumes_Å3": {"La": 24.1, "Si": 37.6, "Bi": 43.0, "Se": 35.2}}, "ground_state": {"method": "r²SCAN+rVV10", "program": "our DFT code", "energy_above_hull_meV_per_atom": 49, "magnetic_order": "none"}, "run_times": {"this_property": ["Our DFT code, r²SCAN+rVV10 single point with Bader charges (8 atoms, 378 k-points): 14 s on 16 vCPUs (AMD EPYC)."]}}